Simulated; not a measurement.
{"formula": "NbS2", "space_group": "R3m", "property": "magnetic ground state among collinear orders", "method": {"name": "r²SCAN+rVV10", "program": "dft", "known_error": "On insulators without a U in our tests, it told rightly whether a magnet has a net moment or is an antiferromagnet in 124 of 135, missed measured ordered moments by 0.4 μB on average, and gave an order to 9 of 22 that really have none. Its competing phases and elements may have used any of our builds. Put on one zero, their energies agreed within 0.13 meV per atom in nine of ten, but about one magnetic run in fifty ended in another state."}, "notes": ["The moments are spins alone, and a site's is that within a sphere whose radius is about 0.4 of its atom's shortest bond."], "caution": "Some of these results are doubtful; see the notes after them.", "structure": {"cell": {"a": 3.34, "c": 18.385}, "sites": [["Nb", "3a", 0, 0, 0], ["S", "3a", 0, 0, 0.2487], ["S", "3a", 0, 0, 0.4183]], "relaxed_in": "r²SCAN+rVV10", "starting_structure": "a calculated one from the Alexandria database"}, "values": {"magnetic_order": "antiferromagnetic", "kind_of_order_is_decided_in_this_method": true, "net_moment_μB_per_formula_unit": 0.0, "site_moments_μB": {"Nb": [0.43, -0.43, 0.12, -0.12]}, "list_of_orders_from_another_structure_or_filling": [{"order": "the ground state's order (spins opposed in all of the Nb–Nb pairs at 5.80 Å, all at 6.42 Å and all at 6.84 Å)", "energy_meV_per_magnetic_atom": -6.6}, {"order": "spins opposed in all of the Nb–Nb pairs at 5.78 Å and all at 6.42 Å", "energy_meV_per_magnetic_atom": -4.9}, {"order": "spins opposed in all of the Nb–Nb pairs at 5.78 Å and half at 6.84 Å", "energy_meV_per_magnetic_atom": -4.0}, {"order": "spins opposed in all of the Nb–Nb pairs at 5.78 Å and none at 6.42 Å", "energy_meV_per_magnetic_atom": -2.9}, {"order": "parallel spins (0.4 μB on Nb)", "energy_meV_per_magnetic_atom": 0}]}, "ground_state": {"method": "r²SCAN+rVV10", "program": "dft", "energy_above_hull_meV_per_atom": 0}, "notes_on_the_results": {"notes": ["By their coarse meshes of k-points, the list's energies can be several meV off.", "The runs in the list of orders had another structure, spin state or filling of the orbitals than the ground state, so their energies don't measure the coupling of its spins.", "The crystal's relaxation began in space group Fmm2 with 3 atoms in the primitive cell, and didn't keep that symmetry, though it ended within 0.03 Å of some that it had lacked.", "Spins are parallel out to 3.34 Å, and opposed in all of the Nb–Nb pairs at 5.79 Å and in all at 6.42 Å. The spins form alternating (010) layers, 1.9 Å apart.", "This is the lowest state found from 16 collinear starts. The list's distances and energies, per magnetic atom, are from rougher runs with fewer k-points, on the structure to which parallel spins first relaxed. With the two compared states relaxed and with the full k-points, this state lies 8.7 meV per magnetic atom below parallel spins. The list leaves out further states, from +5.1 up. The atoms that count as magnetic here are half of the Nb.", "Parallel spins gain 28 meV per magnetic atom by a distortion that changes the crystal's symmetry, to which an opposed order led, and the comparison allows for that.", "Calculated moments can open a gap as narrow as this crystal's in one that is really a metal, as r²SCAN's do in TaSe₂, though a real gap may also be wider."]}}